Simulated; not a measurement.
{"formula": "GaZrBr5", "space_group": "C2/c", "property": "orbital make-up of the electronic states", "method": {"name": "r²SCAN+rVV10, with Löwdin's projections of the states", "program": "our DFT code", "known_error": "In our tests on 61 crystals, our DFT code and VASP agreed within 0.05 eV on a centre and 1 point on a share nine times in ten, but another choice of orbitals often changes a share by 10 to 60% of itself, and typically moves a centre by 0.1 eV, or by 0.3 for an early metal's d and 0.7 for a metal's p."}, "notes": ["Our DFT code projects the states on free atoms' orbitals, made orthogonal by Löwdin's method, and our own script averages over energy, so counts and shares are approximate.", "A shell's centre is the mean energy of the middle 80% of its filled states, over all its element's atoms, and its marks are the means around their 10% and 90% points. Its count includes its share of the bonds, so a formally empty shell has one too.", "Energies are from the valence-band top, and states are counted down to −17 eV. A shell may have gaps between its marks, so its centre is a mean and needn't be a level. Weight in a distant band can pull a mark far out, and the centre too.", "The shares of the highest filled and the lowest empty state are means over any states that are degenerate with them. Those within 0.3 eV can differ, since a flatter band nearby can outweigh that state.", "The rest of the states lies in shells that aren't named, such as most elements' outer s, or in no orbital, as between the atoms. Most metals' empty p shells aren't projected on, so their neighbours' counts and shares take in part of that weight.", "These states are calculated without spin–orbit coupling, which would split Br 4p.", "The remaining notes are on the crystal's structure and ground state.", "The gap of a halide in r²SCAN+rVV10 is typically 25 to 35% too narrow, by our tests."], "structure": {"cell": {"a": 14.664, "b": 7.518, "c": 10.081, "beta": 112.76}, "sites": [["Ga", "4e", 0, 0.419, 0.25], ["Zr", "4a", 0, 0, 0], ["Br", "4e", 0, 0.8672, 0.25], ["Br", "8f", 0.1303, 0.2381, 0.512], ["Br", "8f", 0.137, 0.2271, 0.1398]], "relaxed_in": "r²SCAN+rVV10", "starting_structure": "a calculated one from the Alexandria database"}, "values": {"filled_shells": {"Ga 4s": {"electrons_per_atom": 1.9, "centre_eV": -2.9, "lower_mark_eV": -4.8, "upper_mark_eV": -0.2}, "Ga 4p": {"electrons_per_atom": 0.9, "centre_eV": null, "lower_mark_eV": null, "upper_mark_eV": -0.9}, "Zr 4d": {"electrons_per_atom": 2.5, "centre_eV": null, "lower_mark_eV": null, "upper_mark_eV": -1.4}, "Br 4p": {"electrons_per_atom": 5.3, "centre_eV": -2.26, "lower_mark_eV": -3.9, "upper_mark_eV": -1.0}}, "shares_within_0.3_eV_of_the_valence_band_top_percent": {"Br 4p": 55, "Ga 4s": 36, "Ga 4p": 5, "Zr 4d": 3, "the rest": 1}, "shares_within_0.3_eV_of_the_conduction_band_bottom_percent": {"Zr 4d": 78, "Br 4p": 17, "Ga 4p": 1, "the rest": 3}, "shares_of_the_highest_filled_state_percent": {"Br 4p": 58, "Ga 4s": 37, "Ga 4p": 5, "the rest": 1}, "shares_of_the_lowest_empty_state_percent": {"Zr 4d": 82, "Br 4p": 10, "Ga 4p": 3, "the rest": 6}}, "ground_state": {"method": "r²SCAN+rVV10", "program": "our DFT code", "energy_above_hull_meV_per_atom": 101, "magnetic_order": "none"}, "notes_on_the_results": {"notes": ["Part of Ga 4p lies far down, among the s bands, which pull its lower mark down to −14.4 eV, and can pull its centre too, which comes out at −4.29 eV, so neither is given as a value.", "Part of Zr 4d lies far down, among the s bands, which pull its lower mark down to −10.4 eV, and can pull its centre too, which comes out at −3.38 eV, so neither is given as a value."]}, "run_times": {"this_property": ["Our DFT code, r²SCAN+rVV10 single point with density of states (14 atoms, 48 k-points, 486-point k-mesh for the density of states): 76 s on 16 vCPUs (Intel Xeon)."]}}